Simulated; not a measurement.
{"material": "amorphous Ni₄₄Au₃₁P₂₅", "nominal_atomic_percent": {"Au": 31.0, "Ni": 44.0, "P": 25.0}, "how_its_cells_were_made": "The learned potential PET-MAD-S 1.6 cooled 6 melts of about 100 atoms (starting temperature 1500 to 1700 K) at 17 to 19 K/ps, with its pressure corrected to DFT's, to 45% of their starting temperature, and then to 300 K in a few ps. VASP, in r²SCAN at one k-point, without spin, then relaxed each glass's atoms and volume at 0 K. So fast a quench leaves more disorder than a real glass has, and the composition may really crystallise or unmix.", "caution": "Some of these results are doubtful; see the notes after them.", "cell": "Number 4 of 6. One cell's values scatter about the glass's.", "atoms_in_the_cell": {"Au": 31, "Ni": 44, "P": 25}, "structure": {"method": "A learned potential's quench, relaxed in r²SCAN by VASP.", "cubic_cell_side_angstrom": 11.159, "positions_angstrom": {"Au": [[5.04, 6.68, 10.36], [0.18, 6.02, 3.05], [4.29, 5.17, 2.99], [8.65, 6.46, 10.68], [3.72, 10.77, 3.33], [2.31, 5.93, 4.97], [4.2, 4.11, 0.21], [4.26, 8.75, 1.27], [0.22, 7.06, 0.43], [9.02, 7.18, 2.26], [6.56, 5.43, 1.13], [1.69, 9.42, 0.03], [1.76, 3.91, 2.35], [2.52, 7.34, 9.46], [0.86, 9.61, 8.47], [10.0, 8.86, 10.13], [2.53, 3.63, 6.4], [10.55, 9.52, 1.74], [1.34, 0.35, 2.02], [3.51, 10.14, 8.03], [3.62, 7.37, 6.9], [2.02, 9.57, 5.72], [0.09, 6.73, 8.45], [1.72, 8.65, 2.78], [3.64, 1.96, 8.39], [3.84, 4.86, 8.55], [6.99, 8.28, 0.74], [1.52, 4.7, 10.04], [4.05, 7.97, 4.04], [10.42, 4.5, 0.54], [2.77, 6.37, 1.09]], "Ni": [[3.62, 0.69, 5.82], [0.51, 2.26, 0.14], [7.68, 0.62, 6.77], [5.51, 9.05, 9.46], [8.53, 10.62, 0.49], [8.44, 8.87, 4.25], [4.81, 4.55, 5.59], [10.74, 11.15, 6.6], [5.98, 10.67, 0.21], [5.74, 0.42, 9.03], [9.31, 4.76, 7.16], [9.1, 10.23, 8.18], [7.64, 2.8, 8.14], [6.36, 2.77, 1.2], [8.1, 4.86, 3.11], [7.85, 8.1, 8.66], [10.33, 3.35, 9.03], [10.54, 8.52, 6.45], [6.38, 10.06, 2.61], [10.91, 0.7, 9.37], [4.54, 1.51, 11.06], [6.82, 9.39, 6.56], [2.03, 1.9, 4.16], [4.03, 2.33, 2.46], [7.36, 3.98, 5.77], [10.79, 6.08, 5.77], [7.4, 1.2, 2.91], [9.3, 0.31, 4.49], [9.84, 1.09, 2.14], [5.99, 7.12, 5.69], [8.21, 0.88, 9.62], [10.28, 3.55, 2.91], [6.36, 4.34, 9.68], [5.99, 0.07, 4.81], [9.39, 2.41, 5.83], [7.15, 5.91, 7.67], [2.3, 0.64, 10.34], [8.4, 3.08, 10.84], [0.31, 3.7, 5.06], [0.44, 2.23, 7.25], [8.32, 6.37, 5.15], [6.59, 7.27, 3.2], [6.08, 3.24, 3.71], [5.61, 2.16, 6.37]], "P": [[9.71, 1.3, 11.14], [7.49, 9.99, 9.77], [10.95, 1.75, 4.01], [5.86, 7.69, 7.81], [8.95, 9.96, 6.04], [9.07, 7.02, 7.1], [9.51, 1.43, 7.85], [8.55, 10.44, 2.7], [4.03, 10.48, 10.43], [6.47, 2.2, 10.16], [5.46, 11.15, 6.91], [6.38, 5.43, 4.32], [4.12, 2.58, 4.7], [1.32, 2.31, 9.26], [7.43, 1.88, 4.97], [8.49, 4.67, 9.18], [6.25, 8.99, 4.51], [0.72, 7.76, 4.84], [8.38, 2.98, 1.96], [9.45, 4.48, 4.81], [2.59, 2.1, 0.86], [5.5, 0.83, 1.92], [1.45, 0.79, 5.9], [5.88, 4.1, 7.51], [0.34, 4.47, 7.27]]}}, "density": {"method": "The volume that VASP's r²SCAN gave after the learned potential's quench.", "known_error": "Against 31 measured amorphous metals it was 3% high on average, and its root-mean-square error in a change was 9%.", "g_per_cm3": 11.3}, "resistivity": {"method": "Calculated by the Kubo–Greenwood formula, in r²SCAN without spin, by our plane-wave PAW DFT code, at 500 eV on a shifted 3×3×3 mesh. The formula's delta function is broadened to a half-width of 0.1 eV at 1/e of its height. The conductivity is averaged over the axes. The structure is VASP's relaxed one, with no thermal motion, so the temperature enters only by the Fermi function. Spin–orbit coupling, localisation beyond the cell, and a real sample's impurities, voids and surfaces are left out.", "known_error": "It narrowly missed our bar on 93 measured amorphous metals with under 40% of Mn, Fe and Co. It was about 10% low on average, and the root-mean-square error of the logarithm was 26% (32% among films), against 53% for one constant. By a split made afterwards, the 71 that are based on transition metals give 21% against 28%, with 83% of clearly different pairs in the right order, where our bar is 85%. All ten that measure over 300 µΩ cm came out at 0.4 to 0.7 of that. Only one of the 93 held nitrogen, and none was a boride or phosphide of an early transition metal.", "cautions": ["Some of these results are doubtful; see the notes after them."], "at_300_k_microohm_cm": 139.0, "at_other_broadenings_microohm_cm": {"0.05 eV": 143.0, "0.2 eV": 143.0, "0.4 eV": 149.0}, "notes_on_the_results": {"cautions": ["In this cell, the program found no broadening at which the conductivity is level at 300 K.", "Among the checked alloys that were calculated at 100 to 200 µΩ cm, one constant did as well as this method (22%), so a small difference from another such alloy may not be real."]}}, "density_of_states": {"method": "Our sums over the same levels, in r²SCAN without spin, by our plane-wave PAW DFT code, each broadened by exp(−x²/s²) with s = 0.15 eV, and counting both spins.", "known_error": "It wasn't checked against measurements. A measured Sommerfeld coefficient is larger than the bare one, by the electrons' coupling to vibrations and spins.", "at_the_fermi_level_per_ev_and_atom": 0.42}, "notes_on_the_results": {"caution": ["Some or all of this alloy's cells have partly unmixed, into domains about as wide as a cell. So the values can depend on the cell's size, and needn't be a uniform glass's."]}, "run_times": ["r²SCAN ground state and Kubo–Greenwood sums in our DFT code (100 atoms): 268 s on 16 vCPUs (AMD EPYC)."]}